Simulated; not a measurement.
{"formula": "Ag2RhF8", "space_group": "C2/m", "property": "refractive index and optical absorption", "method": {"name": "r²SCAN by independent particles, moved to HSE06's gap, without excitons, local fields, phonons or spin–orbit coupling", "program": "dft", "known_error": "We have no test on magnets, and in our tests on 54 other crystals with direct gaps over 1.2 eV, it missed the refractive index measured below the gap by 3% on average."}, "notes": ["The onsets share the error of HSE06's gap. In our one test on a magnet of a 4d or 5d metal HSE06's gap was about 2 eV wider than the measured one, and in 44 magnetic insulators of 3d metals it missed by 0.7 eV on average.", "The remaining notes are on the crystal's structure and ground state.", "r²SCAN can choose the wrong magnetic order, or give one to a crystal that really has none."], "caution": "Some of these results are doubtful; see the notes after them.", "structure": {"cell": {"a": 9.084, "b": 7.367, "c": 4.537, "beta": 85.44}, "sites": [["Ag", "4i", 0.3629, 0, 0.2609], ["Rh", "2a", 0, 0, 0], ["F", "4i", 0.1331, 0, 0.311], ["F", "4i", 0.4067, 0, 0.7509], ["F", "8j", 0.1215, 0.1823, 0.8142]], "relaxed_in": "r²SCAN", "starting_structure": "a calculated one from the Alexandria database"}, "values": {"refractive_index_at_long_wavelengths": 2.41, "electronic_permittivity": 5.97, "refractive_index_at_589_nm": 3.98, "refractive_index_at_589_nm_by_polarisation": {"along b": 2.46, "at 20° from c": 2.99, "at 15° from a": 6.45}, "birefringence_at_long_wavelengths": 0.951, "birefringence_at_589_nm": 3.987, "abbe_number": null, "onset_of_direct_absorption_at_1_per_μm_eV": 1.92, "onset_above_band_gap_eV": 0.17, "onset_of_direct_absorption_at_10_per_μm_eV": 1.99, "direct_absorption_at_589_nm_per_μm": 41, "efficiency_of_an_ideal_solar_cell_0.5_μm_thick_by_direct_absorption_percent": 23.1}, "ground_state": {"method": "r²SCAN", "program": "dft", "energy_above_hull_meV_per_atom": 43, "magnetic_order": "antiferromagnetic"}, "notes_on_the_results": {"notes": ["Every transition is moved up by 1.65 eV, which makes the least direct gap 1.80 eV, as in HSE06. The band gap in HSE06 is 1.75 eV, and without phonons nothing is absorbed between the two.", "The transition across r²SCAN's least direct gap is forbidden or nearly so: its Kane energy 2|p|²/m is under 0.01 eV. No transition at that point up to 3.0 eV higher has a mean Kane energy of 1 eV.", "Some polarisation reaches 1 per μm at 1.88 eV, and at 2.02 eV all of them do, a spread of 0.14 eV. The first polarisation lies along b and the last at 26° from c, 90° apart.", "Up to 9 eV, the mean ε₂, smoothed, has 5 peaks, of which the lowest in energy and the most prominent are 16 at 2.1 eV, 7.0 at 2.6 eV, 3.7 at 5.5 eV and 3.4 at 8.9 eV.", "Light of 589 nm lies above the direct gap, so the index there is the real part of a complex one, which we haven't tested and which can change fast with the wavelength. The mean index doesn't rise from 656 nm to 486, where it is 3.51 and 2.78, so it has no Abbe number.", "The mean indices, the absorption, its onsets and the efficiency are from n and k averaged over the three principal polarisations, whose permittivities are the eigenvalues of the complex tensor. The electronic permittivity is the mean of those eigenvalues in the static limit, and so needn't be the mean index squared. At 589 nm the three polarisations have indices of 2.46, 2.98 and 6.49, and coefficients 4πk/λ of 3.1, 4.8 and 115 per μm. The principal polarisations aren't all linear here, so their indices differ from those of linear ones, which give the birefringence. The onsets that are given for single polarisations are for linear ones, which needn't be these. Where the polarisations differ much, a real film or powder can be far from their mean, depending on its grains' size and orientation.", "Sunlight (AM1.5G) offers 21.0 mA/cm² above the band gap of 1.75 eV, of which a film 500 nm thick on a mirror, with no reflection at its front, absorbs 17.3 by direct transitions. With only the radiative loss of a perfect absorber with that gap, a film's efficiency would be 23.1%. That is as uncertain as the absorption near the edge.", "The shift exceeds the gap that it corrects, so the strength of the absorption near the edge is uncertain. Where that absorption is strong, the index is uncertain too, even at long wavelengths. In a magnet one shift for all transitions is crude, and those within an ion's own shell, which colour many such crystals, are missing.", "The remaining notes are on the crystal's structure and ground state.", "Without a U, the gap in r²SCAN of a compound with moments on an open d shell can be several times too narrow.", "The ground state leaves out spin–orbit coupling, which is strong on Rh, and can change or remove the moments, and with them the order and any gap."]}, "run_times": {"this_property": ["HSE06 single point with band energies (22 atoms, 30 k-points, bands at 8 k-points, spin-polarised): 87 s on 16 vCPUs (AMD EPYC).", "r²SCAN single point with independent-particle optics, 2 runs (22 atoms, 294 k-points, spin-polarised): 52 s (1 k-point for the optics, 36 empty bands) and 22 min (76 empty bands) on 16 vCPUs (AMD EPYC).", "Together these used 6.4 vCPU-hours."]}}